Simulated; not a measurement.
{"formula": "BaTiSiO5", "space_group": "C2/c", "property": "dielectric response", "method": {"name": "r²SCAN perturbation theory, at 0 K", "program": "dft"}, "notes": ["The indices and the reflectance, at normal incidence, hold well below the gap and above the vibrations, and the polarisability is by Clausius and Mossotti's relation. A single permittivity is a mean over directions, and the single index and the reflectance follow from the mean electronic permittivity. The principal indices are listed lowest first, and the birefringence is their spread.", "Tensors have x along a and y in the plane of a and b, and a Born tensor is that of the atom at its site's listed position, with a row for each direction of the field. An element's sites are numbered in the structure's order.", "The listed frequencies are harmonic, at Γ and transverse, with each degenerate set given once, and a negative one is imaginary. Stability away from Γ wasn't calculated.", "The remaining notes are on the crystal's structure and ground state.", "The gap in r²SCAN is typically 20 to 30% too narrow, by our tests."], "caution": "Some of these results are doubtful; see the notes after them.", "structure": {"cell": {"a": 6.875, "b": 9.165, "c": 7.211, "beta": 113.52}, "sites": [["Ba", "4e", 0, 0.3342, 0.25], ["Ti", "4a", 0, 0, 0], ["Si", "4e", 0, 0.692, 0.25], ["O", "4e", 0, 0.0535, 0.25], ["O", "8f", 0.0837, 0.2029, 0.6112], ["O", "8f", 0.1923, 0.4154, 0.8966]], "relaxed_in": "r²SCAN", "starting_structure": "a calculated one from the Alexandria database"}, "values": {"static_permittivity": null, "electronic_permittivity": 4.32, "ionic_permittivity": null, "refractive_index": 2.08, "principal_refractive_indices": [1.982, 2.028, 2.221], "birefringence": 0.239, "reflectance_below_the_gap": 0.123, "electronic_polarisability_Å3_per_formula_unit": 13.1, "static_permittivity_tensor": null, "electronic_permittivity_tensor": [[4.04, 0, -0.31], [0, 4.11, 0], [-0.31, 0, 4.83]], "born_charges_e": [{"site": "Ba", "mean": 2.72, "tensor": [[2.71, 0, 0.16], [0, 3.03, 0], [0.22, 0, 2.42]]}, {"site": "Ti", "mean": 6.37, "tensor": [[5.45, 0.15, -1.5], [0.54, 5.09, 0.08], [-1.11, 1.11, 8.58]]}, {"site": "Si", "mean": 3.79, "tensor": [[3.52, 0, 0.74], [0, 4.3, 0], [-0.17, 0, 3.55]]}, {"site": "O1", "mean": -3.36, "tensor": [[-2.06, 0, 2.28], [0, -1.78, 0], [2.09, 0, -6.25]]}, {"site": "O2", "mean": -2.37, "tensor": [[-1.96, 0.21, 0.11], [0.2, -2.97, -0.77], [0.22, -0.75, -2.18]]}, {"site": "O3", "mean": -2.39, "tensor": [[-2.86, -0.76, -0.95], [-0.75, -2.35, -0.43], [-0.73, -0.43, -1.96]]}], "infrared_active_frequencies_cm-1": [-112, 78, 136, 137, 150, 215, 223, 251, 259, 282, 327, 343, 362, 408, 414, 465, 470, 502, 533, 573, 796, 812, 826, 826], "permittivity_that_each_adds": null, "other_optical_frequencies_cm-1": [45, 104, 133, 149, 254, 258, 296, 296, 315, 337, 373, 409, 465, 517, 529, 549, 722, 810, 826, 848, 931], "highest_polar_longitudinal_frequency_cm-1": 955}, "ground_state": {"method": "r²SCAN", "program": "dft", "energy_above_hull_meV_per_atom": 70, "magnetic_order": "none"}, "notes_on_the_results": {"notes": ["The static permittivity is too unsure to count as a result. A vibration at Γ is imaginary, at 112i cm⁻¹, so in r²SCAN the crystal would distort, unless zero-point motion or heat holds it. The ions' response holds only at a minimum. Moving the atoms along the vibration at 112i cm⁻¹ would lower the space group to Cc. From the electrons and the real vibrations alone, the static permittivity would be 19.4 along b, and from 23.9 to 43.4 in the plane of a and c, with a mean of 28.9. That leaves out a polar vibration that came out imaginary or at zero, so a real crystal's value may be far higher for a field along that vibration's dipole.", "The lowest optical vibration's kinetic energy is 71% Ti and 26% O, and the highest one's 75% O and 25% Si.", "By site, the lowest vibration's kinetic energy is 71% Ti and 18% O1.", "The structure's symmetry forbids piezoelectricity."], "on_the_method": {"known_error": "In our tests against measurements, in r²SCAN, electronic permittivities under 5, in transition metals' compounds, were typically 10% off (4 crystals)."}}, "run_times": {"this_property": ["r²SCAN DFPT Γ-point phonons, permittivity and Born charges with their ground state (16 atoms, 84 k-points, further k-points of its own for the field's response): 50 s on 16 vCPUs (Intel Xeon)."]}}